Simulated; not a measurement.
{"formula": "K3Mo10O30", "space_group": "C2/m", "property": "sound speeds, the Debye temperature, and rough estimates of the thermal conductivity", "method": {"name": "Christoffel's equation for sound, starting from the crystal as relaxed in optB88-vdW", "program": "VASP 6.6.1", "run_in": "optB88-vdW", "by_quantity": ["Debye temperature, longitudinal speed of sound, transverse speed of sound: optB88-vdW, from the elastic constants"], "in_general": "The elastic constants, from strained cells in the ground state's own method, give the speeds and the Debye temperature. Cahill's model gives the conductivity of a glass, and Slack's formula a rough one for the crystal, with no scattering calculated and the anharmonicity guessed from Poisson's ratio. In our test on 51 measured crystals, with r²SCAN's elastic constants, Slack's was typically off by a factor of 2.6, either way. The ground state's own program gives the stresses. Our own scripts fit the elastic constants to them, and apply the published formulas."}, "caution": "Some of these results are doubtful; see the notes after them.", "values": {"longitudinal_sound_speed_of_a_polycrystal_in_km/s": 4.94, "shear_sound_speed_of_a_polycrystal_in_km/s": 2.95, "Debye_mean_of_the_sound_speeds_in_km/s": 3.0, "highest_sound_speed_in_any_direction_in_km/s": 7.81, "lowest_sound_speed_in_any_direction_in_km/s": 2.12, "acoustic_impedance_of_a_polycrystal_in_MRayl": 20.9, "Debye_temperature_from_the_elastic_constants_in_K": 369, "least_lattice_thermal_conductivity_at_300_K_by_Cahill's_model_in_W/(m_K)": 0.93, "lattice_thermal_conductivity_at_300_K_by_Slack's_formula_in_W/(m_K)": null}, "structure": {"cell": {"a": 18.325, "b": 7.579, "c": 9.938, "beta": 117.84}, "sites": [["K", "2a", 0, 0, 0], ["K", "4i", 0.3144, 0, 0.7811], ["Mo", "4i", 0.273, 0, 0.3269], ["Mo", "8j", 0.0802, 0.2452, 0.4557], ["Mo", "8j", 0.1377, 0.2508, 0.8468], ["O", "4e", 0.25, 0.25, 0], ["O", "4i", 0.0805, 0, 0.487], ["O", "4i", 0.141, 0, 0.8313], ["O", "4i", 0.18, 0, 0.1642], ["O", "4i", 0.2492, 0, 0.4756], ["O", "4i", 0.3446, 0, 0.1886], ["O", "4i", 0.4123, 0, 0.5092], ["O", "8j", 0.0376, 0.2533, 0.6469], ["O", "8j", 0.0876, 0.2823, 0.9525], ["O", "8j", 0.1013, 0.2471, 0.3058], ["O", "8j", 0.1861, 0.2575, 0.6595]], "relaxed_in": "optB88-vdW", "starting_structure": "a measured one from the Crystallography Open Database"}, "notes_on_the_results": {"notes": ["Sound, from the elastic constants by VASP's optB88-vdW: in a polycrystal 4.94 km/s lengthwise and 2.95 in shear, from a bulk modulus of 54.4 GPa, a shear modulus of 36.7 GPa and a density of 4.24 g/cm³. Its acoustic impedance is 20.9 MRayl.", "The three waves' speeds in km/s are 3.87, 2.74 and 2.60 along a; 7.81, 3.26 and 2.44 along b; 4.06, 2.63 and 2.60 along c. Over all directions they range from 2.12 to 7.81.", "Debye temperature: 369 K, from a mean speed of 3.00 km/s, which is over the single crystal's directions and weights the slowest waves most.", "Cahill's model gives 0.93 W/(m K) at 300 K for the conductivity that its lattice would have as a glass, which is roughly the least that it could have.", "In optB88-vdW it is a metal, whose electrons carry and scatter heat, so Slack's estimate is left out.", "A strain moves atoms by up to 0.12 Å, so a constant may depend on the strain's size."]}, "run_times": {"this_calculation": ["The learned potential PET-OMat, finite-difference Hessian to precondition DFT's relaxation, 9 runs (43 atoms): 15 to 27 s each on 4 vCPUs (AMD EPYC), summing to 3.5 min.", "VASP, optB88-vdW relaxation in a fixed cell for the elastic constants, 9 runs (43 atoms, 294 k-points): from 2.3 h (4 steps) to 7.8 h (8 steps) on 32 vCPUs, summing to 47 h.", "VASP, optB88-vdW single point for the elastic constants (43 atoms, 294 k-points): 43 min on 32 vCPUs (Intel Xeon).", "Together these used 1512 vCPU-hours."]}}